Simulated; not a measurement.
{"formula": "Ba3Zn5In2O11", "space_group": "F-43m", "property": "lattice thermal conductivity", "of": {"temperature_K": 300}, "method": {"name": "the phonons' Boltzmann equation with three-phonon, four-phonon and isotope scattering, and wave-like tunnelling between branches, on forces from r²SCAN", "program": "The DFT code, phono3py 4.13 and FourPhonon 1.3, with our own scripts for the force constants", "known_error": "In our test of r²SCAN near 300 K on 44 crystals that are bonded in three dimensions, it lay typically 13% above single crystals' measured values and 50% above polycrystals', and one in ten was off by a factor of 2."}, "notes": ["The conductivity is a mean over directions, for the perfect lattice as it is at 0 K, whether or not that survives to this temperature.", "The force constants were fitted to the forces in 34 randomly displaced supercells, with Born charges found by perturbation theory with r²SCAN.", "The strongest bonds set the cubic forces' share, which says little of a loosely held atom.", "The carriers' medians are weighted by the heat that each mode carries, and that of the free path needn't be the product of the other two. These medians follow whichever modes still carry the heat, so more scattering can raise them.", "Branches are counted from the lowest at each wavevector.", "The phonons' mesh has 125 wavevectors, and a listed mode's share of the heat is that of all its equivalent wavevectors together. The modes nearest Γ also stand for the longer waves that the mesh misses, so their shares, and those of the lowest frequencies, depend on the mesh.", "Tunnelling between branches is in the conductivity, and is left out of the shares of the heat and of the medians.", "The grains' walls are taken to scatter every phonon.", "Wavevectors q are in the reciprocal axes of the conventional cell.", "The remaining notes are on the crystal's structure and ground state.", "The gap of an oxide of Zn, Cd, In or tetravalent Sn in r²SCAN is often half the real one."], "caution": "Some of these results are doubtful; see the notes after them.", "structure": {"cell": {"a": 13.357}, "sites": [["Ba", "24f", 0.2061, 0, 0], ["Zn", "16e", 0.4169, 0.4169, 0.4169], ["Zn", "24g", 0.0818, 0.25, 0.25], ["In", "16e", 0.6651, 0.6651, 0.6651], ["O", "4a", 0, 0, 0], ["O", "4b", 0.5, 0.5, 0.5], ["O", "16e", 0.1584, 0.1584, 0.1584], ["O", "16e", 0.8315, 0.8315, 0.8315], ["O", "48h", 0.1656, 0.1656, 0.5024]], "relaxed_in": "r²SCAN", "starting_structure": "a measured one from the Crystallography Open Database"}, "values": {"conductivity_W_per_m_K": 2.9, "isotopically_pure_conductivity_W_per_m_K": 3.0, "conductivity_in_100_nm_grains_W_per_m_K": 1.9, "frequency_below_which_heat_is_carried_in_100_nm_grains_cm-1": {"50%": 46, "90%": 125}, "percent_of_heat_by_the_lowest_three_branches_in_100_nm_grains": 51, "lattice_thermal_diffusivity_mm2_per_s": 1.2, "isochoric_heat_capacity_MJ_per_m3_K": 2.44, "heat_carriers": {"median_free_path_nm": 73, "median_speed_km_per_s": 2.4, "median_lifetime_ps": 19, "percent_of_heat_capacity_that_carries_half_the_heat": 0.27}, "frequency_below_which_heat_is_carried_cm-1": {"50%": 43, "90%": 86}, "percent_of_heat_by_frequency_cm-1": {"0 to 40": 36, "40 to 60": 47, "60 to 80": 5, "80 to 100": 3, "100 to 120": 2, "120 to 140": 1, "140 to 160": 1, "over 160": 4}, "percent_of_heat_by_branch": {"1": 26, "2": 28, "3": 2, "4": 2, "5": 2, "6": 25, "7 to 126": 16}, "modes_that_carry_the_most_heat": [{"branch": 6, "at": "q = (1/5, 1/5, 1/5)", "equivalent_wavevectors": 8, "frequency_cm-1": 46, "speed_km_per_s": 5.0, "lifetime_ps": 20, "percent_of_heat": 17.0}, {"branch": 1, "at": "q = (1/5, 1/5, 1/5)", "equivalent_wavevectors": 8, "frequency_cm-1": 21, "speed_km_per_s": 2.4, "lifetime_ps": 50, "percent_of_heat": 9.3}, {"branch": 2, "at": "q = (1/5, 1/5, 1/5)", "equivalent_wavevectors": 8, "frequency_cm-1": 21, "speed_km_per_s": 2.4, "lifetime_ps": 50, "percent_of_heat": 9.3}, {"branch": 6, "at": "q = (2/5, 0, 0)", "equivalent_wavevectors": 6, "frequency_cm-1": 48, "speed_km_per_s": 4.6, "lifetime_ps": 16, "percent_of_heat": 7.8}, {"branch": 1, "at": "q = (2/5, 0, 0)", "equivalent_wavevectors": 6, "frequency_cm-1": 29, "speed_km_per_s": 2.7, "lifetime_ps": 42, "percent_of_heat": 7.2}, {"branch": 2, "at": "q = (2/5, 0, 0)", "equivalent_wavevectors": 6, "frequency_cm-1": 29, "speed_km_per_s": 2.7, "lifetime_ps": 42, "percent_of_heat": 7.2}, {"branch": 1, "at": "q = (3/5, 1/5, 1/5)", "equivalent_wavevectors": 24, "frequency_cm-1": 43, "speed_km_per_s": 2.4, "lifetime_ps": 14, "percent_of_heat": 5.4}, {"branch": 2, "at": "q = (2/5, 2/5, 0)", "equivalent_wavevectors": 12, "frequency_cm-1": 42, "speed_km_per_s": 2.6, "lifetime_ps": 18, "percent_of_heat": 4.6}], "heat_capacity_weighted_anharmonic_linewidth_percent_of_frequency": 2.7, "cubic_forces_at_classical_thermal_displacements_percent_of_harmonic": 20, "four_phonon_percent_of_heat_carrying_phonons_scattering": 5, "tunnelling_percent_of_conductivity": 17}, "ground_state": {"method": "r²SCAN", "program": "dft", "energy_above_hull_meV_per_atom": 0, "magnetic_order": "none"}, "notes_on_the_results": {"notes": ["The conductivity would be 5% higher without four-phonon scattering, and unchanged in the relaxation-time approximation.", "Our own correction for the longest sound waves, which phono3py's mesh samples poorly, gives 21% of the conductivity.", "Tunnelling isn't calculated again for the mean values without four-phonon scattering, with one isotope of each element and in grains, but is held at 0.49 W/(m K).", "By the fitted force constants, the lowest optical mode at Γ is 37 cm⁻¹, with 72% of its kinetic energy on Ba and 18% on In; and the lowest mode of the waves that double the cell, at L, is 40 cm⁻¹, moving the atoms mostly across the wavevector, with 73% of its kinetic energy on Ba and 17% on In. Under 40 cm⁻¹ the fit can be off by tens of cm⁻¹, and can hide a weak instability.", "A separate calculation of its harmonic spectrum, by frozen waves, found no imaginary mode at its own wavevectors."]}, "run_times": {"this_property": ["Drawing of randomly displaced supercells: 4 s on 4 vCPUs (Intel Xeon).", "r²SCAN single point, 38 runs: from 14 s (126 atoms, 2 k-points) to 99 s (210 atoms, 4 k-points) on 16 vCPUs (AMD EPYC), summing to 25 min.", "r²SCAN DFPT permittivity and Born charges with their ground state (42 atoms, 3×3×3 k-mesh, further k-points of its own for the field's response): 5 s on one H100 GPU.", "phono3py and FourPhonon, phonon Boltzmann transport with three-phonon scattering and randomly sampled four-phonon processes, after a fit of force constants to given forces (42 atoms, 125 three-phonon q-points): 2.5 min on 16 vCPUs (Intel Xeon).", "Together these used 7.4 vCPU-hours and 5 s of an H100."]}}